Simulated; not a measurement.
{"formula": "Re", "space_group": "P6_3/mmc", "property": "surface energy and work function", "of": {"face": "(0 0 0 1)", "termination": "Re, with Re at 2.23 Å beneath it as cut"}, "method": {"name": "r²SCAN on a slab", "program": "dft", "known_error": "In our r²SCAN tests, work functions were 0.2 eV too low on average and up to 0.7 (37 faces of 16 crystals), and five elements' mean surface energies within 21% of measurement; compounds' are untested."}, "notes": ["The surface stress is rough: in our test on one face of a metal, it went from 0.8 to 1.9 N/m with the mesh and the thickness.", "The cut breaks 45.5 Re–Re (2.74 Å) bonds per nm², for the two new faces together.", "The slab is bare and stoichiometric. A learned potential (PET-OMat) chose its cut and starting positions, from which r²SCAN relaxed it. A reconstruction may have been missed, and no other thickness was tried.", "The values leave out spin–orbit coupling."], "caution": "The crystal's structure or ground state is in some doubt; see the notes after the results.", "structure": {"cell": {"a": 2.758, "c": 4.462}, "sites": [["Re", "2c", "1/3", "2/3", 0.25]], "relaxed_in": "r²SCAN", "starting_structure": "a measured one from the Crystallography Open Database", "slab": {"atoms": 8, "thickness_A": 17.8, "surface_cell": {"a": 2.76, "b": 2.76, "gamma": 120.0}}}, "values": {"surface_energy_J_per_m2": 2.77, "work_function_eV": 4.97, "tensile_surface_stress_averaged_over_directions_N_per_m": 2.9, "outer_atoms_move_out_from_slab_middle_A": {"Re": -0.09}}, "measured": ["Measured: work function 5.5 eV (hcp, (0001) face, highest reported value).", "Measured: work function 5.15 eV ((0001) face)."], "ground_state": {"method": "r²SCAN", "program": "dft", "energy_above_hull_meV_per_atom": 0, "magnetic_order": "none"}, "notes_on_the_results": {"notes": ["The remaining notes are on the crystal's structure and ground state.", "Learned potentials relaxed some other structures of this formula and put them higher, and DFT didn't calculate them, so one may still be lower."]}, "run_times": {"this_property": ["The learned potential PET-OMat, first guess at the structure, which DFT may not use (2 atoms): 9 s on 4 vCPUs (AMD EPYC).", "The learned potential PET-OMat, screening and relaxations of candidate slabs, 3 runs (at most 112 atoms): from 17 s (1 face) to 70 s (12 faces) on 16 vCPUs (AMD EPYC), summing to 1.9 min.", "r²SCAN relaxation in a fixed cell (8 atoms, 196 k-points, cell with vacuum, 4 steps): 19 s on 4 vCPUs (AMD EPYC).", "r²SCAN relaxation in a fixed cell, 2 runs (14 atoms, cell with vacuum): 39 s (126 k-points, 3 steps) and 1.8 min (98 k-points, 9 steps) on 16 vCPUs (AMD EPYC).", "r²SCAN single point, 4 runs: from 3 s (2 atoms, 6,000 k-points) to 19 s (2 atoms, 6,820 k-points) on 4 vCPUs (AMD EPYC), summing to 41 s.", "r²SCAN single point, 2 runs (14 atoms, cell with vacuum): 12 s (260 k-points) and 27 s (220 k-points) on 16 vCPUs (AMD EPYC).", "Together these used 84 vCPU-minutes.", "These runs were for 3 cuts of its faces together."]}}